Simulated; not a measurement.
{"formula": "Ba3InTi2O9", "space_group": "P-3m1", "property": "electric field gradients and quadrupole couplings", "method": {"name": "r²SCAN", "program": "dft", "known_error": "In our tests on 74 crystals, none a known magnet or with a U, 83 quadrupole couplings lay typically 10% from the measured ones, but small ones can be far off, and in four salts with nearly degenerate d orbitals Fe's Mössbauer splittings were mostly 1.6 to 3 times too large."}, "notes": ["The gradients are for atoms at rest. Vzz is the tensor's principal value of largest size. A coupling is the size of eQVzz/h, for the isotope's tabulated quadrupole moment Q (Stone, IAEA, INDC(NDS)-0833, 2021). A site's number counts its element's sites in the structure's order.", "Spin–orbit coupling is left out, which can move the gradients at and beside In. In our tests it moved some heavy elements' by next to nothing, and Bi's in Bi₂Se₃ by over half.", "The gradients are those of the magnetic state, whose order, uneven filling of the orbitals or slight distortion can give a site a gradient or an asymmetry that the structure's symmetry forbids. Where it makes a site's atoms differ, the largest is given. An NQR line leaves out the hyperfine field of that order, which would split it.", "The remaining notes are on the crystal's structure and ground state.", "r²SCAN can give a metal moments that are too large, or that the real one lacks, and can choose the wrong order."], "caution": "Some of these results are doubtful; see the notes after them.", "values": {"sites": {"Ba1": {"Vzz_1e21_V_per_m2": 0.96, "asymmetry": 0.0, "isotope": "137Ba", "quadrupole_coupling_size_MHz": 5.47, "highest_NQR_line_MHz": 2.74}, "Ba2": {"Vzz_1e21_V_per_m2": -0.38, "asymmetry": 0.0, "isotope": "137Ba", "quadrupole_coupling_size_MHz": 2.16, "highest_NQR_line_MHz": 1.08}, "In": {"Vzz_1e21_V_per_m2": -1.12, "asymmetry": 0.0, "Vzz_axis": "along c", "isotope": "115In", "quadrupole_coupling_size_MHz": 21.0, "highest_NQR_line_MHz": 3.5}, "Ti": {"Vzz_1e21_V_per_m2": 0.49, "asymmetry": 0.0, "isotope": "49Ti", "quadrupole_coupling_size_MHz": 2.93, "highest_NQR_line_MHz": 0.629}, "O1": {"Vzz_1e21_V_per_m2": -2.18, "asymmetry": 0.4, "isotope": "17O", "quadrupole_coupling_size_MHz": 1.35, "highest_NQR_line_MHz": 0.392}, "O2": {"Vzz_1e21_V_per_m2": 3.74, "asymmetry": 0.09, "isotope": "17O", "quadrupole_coupling_size_MHz": 2.31, "highest_NQR_line_MHz": 0.693}}}, "structure": {"cell": {"a": 5.768, "c": 7.094}, "sites": [["Ba", "1a", 0, 0, 0], ["Ba", "2d", "1/3", "2/3", 0.328], ["In", "1b", 0, 0, 0.5], ["Ti", "2d", "1/3", "2/3", 0.8251], ["O", "3e", 0.5, 0, 0], ["O", "6i", 0.1742, 0.8258, 0.6789]], "relaxed_in": "r²SCAN", "starting_structure": "a calculated one from the Alexandria database"}, "ground_state": {"method": "r²SCAN", "program": "dft", "energy_above_hull_meV_per_atom": 28, "magnetic_order": "ferromagnetic", "kind_of_order_is_decided_in_this_method": false}, "notes_on_the_results": {"notes": ["By Löwdin's projections, In's p orbital along the axis of Vzz holds 0.43 electrons, and the two across it 0.42 each on average. These counts move charge from anions to cations, so they compare only between sites with like neighbours, and to about 0.03 electron. In our tests an imbalance of under 0.2 electron followed the gradient poorly.", "At Ba1, Ba2, Ti, O1 and O2, a coarser mesh of k-points may change the gradient by up to a quarter, or by 0.04 × 10²¹ V/m² where it is small.", "The remaining notes are on the crystal's structure and ground state.", "The magnetic order is undecided, since the lowest states are too close to rank with confidence.", "The ground state's Fermi level lies about 0.3 eV below a gap of about 3.1 eV, with 1 hole between them for every 15 atoms. The crystal's carriers and moments are those of holes in its anions' p bands. A functional without exact exchange spreads such holes too far, and so can a hybrid on the same symmetric structure. A real crystal would probably trap them, on single anions or in bonds between two, and not be a magnetic metal."]}, "run_times": {"this_property": ["r²SCAN single point with electric field gradients, 2 runs (15 atoms, spin-polarised): 20 s (525 k-points) and 38 s (972 k-points) on 16 vCPUs (AMD EPYC).", "r²SCAN single point (15 atoms, 486 k-points, spin-polarised): 31 s on 16 vCPUs (AMD EPYC).", "Together these used 24 vCPU-minutes."]}}